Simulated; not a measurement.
{"material": "Hf0.5Zr0.5O2 with Zn on 9.38% of the cation sites and compensating vacancies on 4.69% of the O sites, stress-free", "series": ["Hf0.5Zr0.5O2 with 3 X on cation sites and 3 anion vacancies, in a cell of 32 formula units, stress-free: the element X changes", "Hf0.5Zr0.5O2 with n Zn on cation sites and n anion vacancies, in a cell of 32 formula units, stress-free: the number n changes", "Fluorite oxides with 3 Zn on cation sites and 3 anion vacancies, in a cell of 32 formula units, stress-free: the host changes"], "method": "Plane-wave PAW DFT in our DFT code, with static nuclei, in a neutral periodic cell of 32 formula units, Zr15Hf14Zn3O61. Structures were searched with the learned potential PET-MAD, which also proposed the steps, and relaxed on r²SCAN+rVV10's forces at the k-point (¼, ¼, ¼). Values in r²SCAN, PBEsol and LDA are each relaxed again in that functional, on its own lattice, and HSE06's are single points on the r²SCAN+rVV10 structures. Energies, gaps and charges are taken on four k-points that include Γ, after a search for lower electronic states, which also tries spin in the main method, and in the others if the gap is narrow. A gap is between the last filled and the first empty level there, a defect's included. The smooth cutoff is centred at 570 eV, or 510 eV in HSE06. The cell's edges are free and its angles held, but for the monoclinic phase's own. The polar phase's long axis is a, its polar and spacer layers alternate along b, and its polar axis is c. Space groups are those of the pure oxides. Each phase was tested for a plateau by relaxing its atoms further, towards 0.001 eV/Å, and then its cell if they moved, and any fall of over 0.5 meV per formula unit was kept. The cations are in one fixed quasi-random arrangement. Coordinations are Hoppe's effective ones, with their weighted bond lengths. PET-MAD tried each compensating vacancy or guest anion on each site in turn, separately in each stress-free phase. With several such vacancies that reaches only a few of their arrangements, so a phase's lowest one may lie several to tens of meV per formula unit under the one that is given. The search for the tetragonal phase leans against forms in which Hf and Zr lose their eighth bond, and of two searches for a sevenfold phase, one that keeps it whole is preferred to one that half collapses. Two cells' levels are lined up by the mean electrostatic potential at their O atoms. There is no vibrational, surface or interface energy.", "known_errors": ["The checks against measurements give mean differences, for r²SCAN+rVV10 unless another method is named. Our marks were set beforehand. A value's is in brackets, and changes between compositions or stresses have to be within 50% of their size, with 80% going the right way.", "The polar phase's lattice constants, against measured ones of HfO2 with Ce, Y or Zr and of ZrO2: 0.6% off on 16 values (mark 1%). This met our marks.", "The HSE06 gap, against a film of Hf0.5Zr0.5O2: 6% too high on 1 value (mark 10%). This met our marks.", "The tetragonal phase's energy over the monoclinic's at 0 K, against the heats of that change in hot HfO2 and ZrO2: 28% too high on 2 values (mark 30%); the change is 98% off. This missed our marks.", "Whether the dopants with which one lab found a high remanent polarisation (Y, La, Sr, Ba, Nd, Sm and Er) favour polar over monoclinic HfO2, at 6.25%, more than those with a low one (Al, Ga, In, Mg, Co and Ni): 42 of 42 pairs go the right way. This met our marks. The order within either group wasn't tested.", "Which way HfO2's phases move with more Y, Sr, Ba, Mg or Ce, against experiment: 5 of 6 go the right way. This met our marks. The wrong one is Mg's.", "Other dopants weren't checked, nor the effects of vacancies or strain.", "VASP's r²SCAN+rVV10 differs by 6% on 23 energies (of 36 meV per formula unit on average).", "In undoped crystals, on 33 energies (of 47 meV per formula unit on average), the differences from the RPA are 6% for r²SCAN+rVV10, 33% for r²SCAN, 13% for PBEsol, 35% for LDA and 50% for HSE06.", "A doped cell's stress-free phases are searched twice, the second time harder. So a lower form may remain.", "Another quasi-random arrangement of the dopants changed 84 energies between phases by 24% on average, and 28 meV per formula unit at most."], "doubts": ["Some of these results are doubtful; see the notes after them."], "energy_over_the_polar_phase_meV_per_formula_unit": {"monoclinic (P2₁/c)": {"r²SCAN+rVV10": -30.7, "r²SCAN": -48.3, "PBEsol": -46.5, "LDA": -33.4, "HSE06": -59.8, "methods_agree_on_the_sign": "yes"}, "antipolar orthorhombic (Pbca)": {"r²SCAN+rVV10": -9.2, "r²SCAN": -9.1, "PBEsol": -9.2, "LDA": -10.4, "HSE06": -8.4, "methods_agree_on_the_sign": "yes"}, "tetragonal (P4₂/nmc)": {"r²SCAN+rVV10": -37.4, "r²SCAN": -35.5, "PBEsol": -38.0, "LDA": -45.4, "HSE06": -36.6, "methods_agree_on_the_sign": "yes"}}, "lowest_of_these": {"r²SCAN+rVV10": "tetragonal", "r²SCAN": "monoclinic", "PBEsol": "monoclinic", "LDA": "tetragonal", "HSE06": "monoclinic"}, "r²SCAN+rVV10_over_the_polar_phase_in_two_other_quasi_random_arrangements_searched_once_meV_per_formula_unit": [{"monoclinic": -11.9, "antipolar": -11.0, "tetragonal": -32.4}, {"monoclinic": -45.5, "antipolar": -19.5, "tetragonal": -44.8}], "changes": {"from": "Hf0.5Zr0.5O2, stress-free", "the monoclinic (P2₁/c) phase's energy over the polar phase's, in meV per formula unit": {"r²SCAN+rVV10": 8.2, "r²SCAN": 7.4, "PBEsol": 9.9, "LDA": 10.8, "HSE06": 5.8, "methods_agree_on_the_sign": "yes"}, "the antipolar orthorhombic (Pbca) phase's energy over the polar phase's, in meV per formula unit": {"r²SCAN+rVV10": 7.6, "r²SCAN": 3.9, "PBEsol": 4.8, "LDA": 5.5, "HSE06": 2.1, "methods_agree_on_the_sign": "yes"}, "the tetragonal (P4₂/nmc) phase's energy over the polar phase's, in meV per formula unit": {"r²SCAN+rVV10": -91.3, "r²SCAN": -91.9, "PBEsol": -88.5, "LDA": -84.6, "HSE06": -90.8, "methods_agree_on_the_sign": "yes"}, "the polar phase's gap, in eV": {"r²SCAN+rVV10": -0.74, "r²SCAN": -0.66, "PBEsol": -0.63, "LDA": -0.68, "HSE06": -0.69, "methods_agree_on_the_sign": "yes"}, "the polar phase's last filled and first empty levels, in eV": {"HSE06": [0.16, -0.52]}}, "phases": {"polar orthorhombic (Pca2₁)": {"search": "PET-MAD relaxed 363 starts, of which 217 kept this phase, and r²SCAN+rVV10 refined 18.", "r²SCAN+rVV10": {"a_b_c_A": [5.206, 5.041, 5.073], "volume_per_cation_site_A3": 33.29, "by_element": {"Zn": {"coordination": 4.9, "bond_A": 2.076, "bader_charge_e": 1.37}, "Hf": {"coordination": 6.4, "bond_A": 2.115, "bader_charge_e": 2.71}, "Zr": {"coordination": 6.6, "bond_A": 2.139, "bader_charge_e": 2.69}, "O": {"coordination": 3.4, "bond_A": 2.124, "bader_charge_e": -1.35}}, "mean_anion_shifts_from_fluorite_A": {"tetragonal_along_a": 0.308, "polar_along_c": 0.243, "antipolar_along_c": 0.25}, "rms_shift_from_the_pure_phase_A": 0.18}, "r²SCAN": {"a_b_c_A": [5.223, 5.053, 5.088]}, "PBEsol": {"a_b_c_A": [5.2, 5.036, 5.068]}, "LDA": {"a_b_c_A": [5.152, 4.998, 5.025]}, "gap_eV": {"r²SCAN+rVV10": 3.84, "r²SCAN": 3.92, "PBEsol": 3.4, "LDA": 3.37, "HSE06": 5.03}, "lowest_sites_found": [{"what": "anion vacancy", "bonded_sites": ["Hf", "Hf", "Zn"], "nearest_dopant_A": 2.2, "nearest_vacancy_A": 2.8}, {"what": "anion vacancy", "bonded_sites": ["Hf", "Zn", "Zr"], "nearest_dopant_A": 2.0, "nearest_vacancy_A": 3.0}, {"what": "anion vacancy", "bonded_sites": ["Hf", "Hf", "Zn", "Zn"], "nearest_dopant_A": 2.1, "nearest_vacancy_A": 2.8}]}, "monoclinic (P2₁/c)": {"search": "PET-MAD relaxed 211 starts, of which 211 kept this phase, and r²SCAN+rVV10 refined 17.", "r²SCAN+rVV10": {"a_b_c_A": [5.299, 5.137, 5.152], "angles_deg": [90.0, 90.0, 99.3], "volume_per_cation_site_A3": 34.6, "by_element": {"Zn": {"coordination": 4.7, "bond_A": 2.061, "bader_charge_e": 1.37}, "Hf": {"coordination": 6.5, "bond_A": 2.11, "bader_charge_e": 2.71}, "Zr": {"coordination": 6.5, "bond_A": 2.134, "bader_charge_e": 2.68}, "O": {"coordination": 3.4, "bond_A": 2.12, "bader_charge_e": -1.35}}}, "r²SCAN": {"a_b_c_A": [5.315, 5.153, 5.164], "angles_deg": [90.0, 90.0, 99.5]}, "PBEsol": {"a_b_c_A": [5.292, 5.134, 5.153], "angles_deg": [90.0, 90.0, 99.6]}, "LDA": {"a_b_c_A": [5.245, 5.091, 5.113], "angles_deg": [90.0, 90.0, 99.7]}, "gap_eV": {"r²SCAN+rVV10": 4.05, "r²SCAN": 4.11, "PBEsol": 3.62, "LDA": 3.57, "HSE06": 5.2}, "last_filled_and_first_empty_levels'_shifts_from_the_polar_phase_eV": {"HSE06": [-0.03, 0.14]}, "lowest_sites_found": [{"what": "anion vacancy", "bonded_sites": ["Hf", "Zn", "Zr"], "nearest_dopant_A": 2.0, "nearest_vacancy_A": 2.8}, {"what": "anion vacancy", "bonded_sites": ["Hf", "Hf", "Zn"], "nearest_dopant_A": 2.1, "nearest_vacancy_A": 6.2}, {"what": "anion vacancy", "bonded_sites": ["Hf", "Zn", "Zr"], "nearest_dopant_A": 2.1, "nearest_vacancy_A": 2.8}]}, "antipolar orthorhombic (Pbca)": {"search": "PET-MAD relaxed 243 starts, of which 225 kept this phase, and r²SCAN+rVV10 refined 13.", "r²SCAN+rVV10": {"a_b_c_A": [5.173, 5.04, 5.105], "volume_per_cation_site_A3": 33.27, "by_element": {"Zn": {"coordination": 4.4, "bond_A": 2.047, "bader_charge_e": 1.38}, "Hf": {"coordination": 6.6, "bond_A": 2.121, "bader_charge_e": 2.72}, "Zr": {"coordination": 6.6, "bond_A": 2.141, "bader_charge_e": 2.68}, "O": {"coordination": 3.4, "bond_A": 2.126, "bader_charge_e": -1.35}}}, "r²SCAN": {"a_b_c_A": [5.188, 5.052, 5.12]}, "PBEsol": {"a_b_c_A": [5.168, 5.035, 5.1]}, "LDA": {"a_b_c_A": [5.122, 4.996, 5.057]}, "gap_eV": {"r²SCAN+rVV10": 3.95, "r²SCAN": 4.0, "PBEsol": 3.49, "LDA": 3.44, "HSE06": 5.18}, "last_filled_and_first_empty_levels'_shifts_from_the_polar_phase_eV": {"HSE06": [0.04, 0.19]}, "lowest_sites_found": [{"what": "anion vacancy", "bonded_sites": ["Zn", "Zr", "Zr"], "nearest_dopant_A": 2.1, "nearest_vacancy_A": 4.7}, {"what": "anion vacancy", "bonded_sites": ["Hf", "Hf", "Zr"], "nearest_dopant_A": 3.4, "nearest_vacancy_A": 5.2}, {"what": "anion vacancy", "bonded_sites": ["Hf", "Hf", "Zn"], "nearest_dopant_A": 2.0, "nearest_vacancy_A": 4.7}]}, "tetragonal (P4₂/nmc)": {"search": "PET-MAD relaxed 259 starts, of which 221 kept this phase, and r²SCAN+rVV10 refined 18.", "r²SCAN+rVV10": {"a_b_c_A": [5.123, 5.061, 5.108], "volume_per_cation_site_A3": 33.11, "by_element": {"Zn": {"coordination": 4.1, "bond_A": 2.014, "bader_charge_e": 1.36}, "Hf": {"coordination": 6.6, "bond_A": 2.129, "bader_charge_e": 2.73}, "Zr": {"coordination": 6.6, "bond_A": 2.143, "bader_charge_e": 2.69}, "O": {"coordination": 3.4, "bond_A": 2.132, "bader_charge_e": -1.35}}, "rms_shift_from_the_pure_phase_A": 0.41, "share_of_Hf_and_Zr_with_eight_bonds_of_those_that_vacancies_allow": 0.39}, "r²SCAN": {"a_b_c_A": [5.14, 5.077, 5.123]}, "PBEsol": {"a_b_c_A": [5.119, 5.059, 5.106]}, "LDA": {"a_b_c_A": [5.071, 5.012, 5.061]}, "gap_eV": {"r²SCAN+rVV10": 4.23, "r²SCAN": 4.25, "PBEsol": 3.74, "LDA": 3.72, "HSE06": 5.41}, "last_filled_and_first_empty_levels'_shifts_from_the_polar_phase_eV": {"HSE06": [-0.07, 0.31]}, "lowest_sites_found": [{"what": "anion vacancy", "bonded_sites": ["Hf", "Zn", "Zr", "Zr"], "nearest_dopant_A": 2.1, "nearest_vacancy_A": 5.7}, {"what": "anion vacancy", "bonded_sites": ["Hf", "Zn", "Zr", "Zr"], "nearest_dopant_A": 2.1, "nearest_vacancy_A": 3.2}, {"what": "anion vacancy", "bonded_sites": ["Hf", "Hf", "Zn", "Zr"], "nearest_dopant_A": 2.1, "nearest_vacancy_A": 3.2}]}, "non-polar orthorhombic (Pbcn)": {"search": "PET-MAD relaxed 515 starts, of which 59 kept this phase, and r²SCAN+rVV10 refined 12.", "not_found": "In r²SCAN+rVV10 it relaxed to a structure nearer to the tetragonal phase. It ended 0.46 Å rms from the pure tetragonal phase, with 12 atoms over 0.7 Å from its sites, and 27% of the way to the antipolar phase. That end lies at -18.6 meV per formula unit from the polar phase."}}, "r²SCAN+rVV10_structure_of_the_polar_phase": {"cell_A": [[10.412, 0.0, 0.0], [0.0, 10.083, 0.0], [0.0, 0.0, 10.146]], "fractional_positions": {"Zn": "0.0164 0.9874 0.0236; 0.2252 0.5308 0.2304; 0.5172 0.4945 0.5071", "Hf": "0.0184 0.0086 0.4918; 0.9836 0.2376 0.7452; 0.0033 0.5160 0.5055; 0.9829 0.7406 0.2528; 0.2759 0.2253 0.5068; 0.2550 0.7511 0.5164; 0.5033 0.2486 0.2710; 0.4855 0.2429 0.7536; 0.5132 0.5095 0.9966; 0.4924 0.7458 0.2449; 0.7338 0.0100 0.7524; 0.7695 0.2409 0.9962; 0.7712 0.2392 0.4953; 0.7680 0.7441 0.9981", "Zr": "0.9916 0.2425 0.2374; 0.0169 0.5131 0.9985; 0.9801 0.7508 0.7564; 0.2379 0.0145 0.2489; 0.2266 0.0086 0.7559; 0.2520 0.2398 0.9886; 0.2355 0.5078 0.7420; 0.2638 0.7474 0.9960; 0.5119 0.0126 0.0044; 0.5205 0.9958 0.4994; 0.4863 0.7339 0.7444; 0.7444 0.0109 0.2410; 0.7263 0.5069 0.2473; 0.7323 0.5055 0.7504; 0.7589 0.7370 0.5020", "O": "0.1376 0.1398 0.1223; 0.1293 0.1625 0.3748; 0.1315 0.1389 0.6210; 0.1207 0.1545 0.8652; 0.1025 0.3984 0.1663; 0.0802 0.3985 0.6496; 0.1814 0.4119 0.9164; 0.1218 0.6658 0.1213; 0.1364 0.6190 0.3820; 0.1251 0.6447 0.6283; 0.1168 0.6424 0.8723; 0.0665 0.9159 0.2146; 0.1932 0.9222 0.4375; 0.0677 0.9075 0.6704; 0.1775 0.9086 0.9282; 0.3849 0.1505 0.1358; 0.3816 0.1002 0.3815; 0.3845 0.1026 0.6275; 0.3642 0.1036 0.8807; 0.3806 0.3609 0.3934; 0.3211 0.3374 0.6718; 0.4244 0.3451 0.9271; 0.3806 0.6035 0.1414; 0.3765 0.6034 0.6031; 0.3675 0.6062 0.8717; 0.3262 0.8552 0.1689; 0.4261 0.8173 0.4254; 0.3144 0.8361 0.6863; 0.4360 0.8414 0.9286; 0.6395 0.1478 0.1274; 0.6248 0.1327 0.3773; 0.6353 0.1423 0.6233; 0.6113 0.1448 0.8778; 0.5585 0.4069 0.1674; 0.6618 0.3812 0.4052; 0.5688 0.4042 0.6822; 0.6785 0.4089 0.9291; 0.6310 0.6462 0.1226; 0.6052 0.6335 0.3722; 0.6345 0.6427 0.6291; 0.6164 0.6457 0.8763; 0.5697 0.9141 0.1813; 0.6831 0.9017 0.4234; 0.5645 0.9064 0.6776; 0.6812 0.9149 0.9334; 0.8863 0.1059 0.1155; 0.8756 0.1066 0.3692; 0.8856 0.1029 0.6172; 0.8564 0.1225 0.8594; 0.8270 0.3451 0.1705; 0.9395 0.3478 0.4175; 0.8240 0.3471 0.6613; 0.9326 0.3492 0.9167; 0.8813 0.6027 0.1271; 0.8610 0.6038 0.3759; 0.8814 0.6070 0.6282; 0.8643 0.6078 0.8765; 0.8198 0.8355 0.1809; 0.9406 0.8300 0.4386; 0.8121 0.8421 0.6803; 0.9281 0.8431 0.9296"}}, "notes_on_the_results": {"doubts": ["The cell that is listed as tetragonal is so only on average. It has distorted with the cell's own period, and only 39% of the Hf and Zr that could have eight bonds keep them. An undistorted tetragonal phase would lie higher."]}, "run_times": ["one phase's search with PET-MAD, and its r²SCAN+rVV10 relaxations in our DFT code, 20 runs (93 atoms): 633 to 18,088 s each on 8 vCPUs (AMD EPYC, Intel Xeon).", "tighter r²SCAN+rVV10 relaxations of the phases in our DFT code, 12 runs (93 atoms): 54 to 338 s each on 8 vCPUs (AMD EPYC, Intel Xeon).", "r²SCAN+rVV10 single points in our DFT code, with a search for lower electronic states and Bader charges (93 atoms): 1,691 s on 8 vCPUs (Intel Xeon).", "the phases, bands and saddle relaxed again in r²SCAN, in our DFT code, with steps from PET-MAD (93 atoms): 270 s on 8 vCPUs (AMD EPYC).", "tighter r²SCAN relaxations of the phases in our DFT code (93 atoms): 478 s on 8 vCPUs (Intel Xeon).", "r²SCAN single points in our DFT code, with a search for lower electronic states (93 atoms): 673 s on 8 vCPUs (Intel Xeon).", "the phases, bands and saddle relaxed again in PBEsol, in our DFT code, with steps from PET-MAD (93 atoms): 212 s on 8 vCPUs (AMD EPYC).", "tighter PBEsol relaxations of the phases in our DFT code (93 atoms): 313 s on 8 vCPUs (Intel Xeon).", "PBEsol single points in our DFT code, with a search for lower electronic states (93 atoms): 215 s on 8 vCPUs (Intel Xeon).", "the phases, bands and saddle relaxed again in LDA, in our DFT code, with steps from PET-MAD (93 atoms): 191 s on 8 vCPUs (Intel Xeon).", "tighter LDA relaxations of the phases in our DFT code (93 atoms): 284 s on 8 vCPUs (Intel Xeon).", "LDA single points in our DFT code, with a search for lower electronic states (93 atoms): 93 s on 8 vCPUs (AMD EPYC).", "HSE06 single points in our DFT code, with a search for lower electronic states (93 atoms): 1,744 s on 16 vCPUs (Intel Xeon).", "r²SCAN+rVV10 single points in our DFT code, with a search for lower electronic states, 2 runs (93 atoms): 173 to 314 s each on 8 vCPUs (AMD EPYC, Intel Xeon)."]}